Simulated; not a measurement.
{"series": "Si in place of Al at the interfaces of Al3Sc (L12)", "what_changes": "the other material or the faces that meet", "about": "These values are gathered from the members' own records, and the series may have further members that aren't given here. A pair of members is compared in the methods that have both. The methods disagree on it if two put it in opposite orders, each by more than any stated margin, and it's otherwise too close to tell if one is within that margin. Signs are counted likewise. A percentage is null where the mean size is within the margin. Agreement between methods doesn't show that they're right.", "quantities": [{"quantity": "segregation energy, in eV: the guest's lowest form at the interface less its lowest in the bulk, so negative where it's bound", "methods_and_checks": [{"for": ["coincidence interface of Al3Sc(111) with two sheets of graphene"], "about": "r²SCAN+rVV10 relaxations, from a learned potential's search, with the other methods as single points on those structures, scaled to their own lattices. They're at 0 K, with one guest in a small periodic cell. A guest is kept to its named sort of site, in the bulk too, though it may prefer another. In our tests on 6 cases at interfaces, twice the area moved the lowest segregation energy by 0.04 eV on average (8% of the mean size, and at most 0.11 eV), and the change in the work of separation by 0.07 eV on average (8% of the mean size, and at most 0.18 eV). Harder searches on other potentials found a form over 0.05 eV lower, in the bulk or at the interface, in none of 20 random cases, and on the faces in 4 of 20. None of those tests had a compound wire or SiO2. Too few measurements could be compared to pass or fail our segregation energies at interfaces. Against the only one, a loosely measured enthalpy at Al's interface with Al₂O₃, r²SCAN bound the guest too weakly, by 57% of the measured size."}, {"for": ["coincidence interface of Al3Sc(111) with Si-terminated 3C-SiC(111)", "coincidence interface of Al3Sc(111) with Ti(0001)", "coincidence interface of Al3Sc(111) with Ru(0001)", "coincidence interface of Al3Sc(111) with Ti-terminated TiN(111)", "coincidence interface of Al3Sc(111) with Ta-terminated WC-type TaN(0001)", "coincidence interface of Al3Sc(111) with N-terminated TiN(111)", "coincidence interface of Al3Sc(111) with N-terminated WC-type TaN(0001)", "coincidence interface of Al3Sc(111) with O-terminated α-quartz SiO2(0001)"], "about": "r²SCAN relaxations, from a learned potential's search, with the other methods as single points on those structures, scaled to their own lattices. They're at 0 K, with one guest in a small periodic cell. A guest is kept to its named sort of site, in the bulk too, though it may prefer another. In our tests on 6 cases at interfaces, twice the area moved the lowest segregation energy by 0.04 eV on average (8% of the mean size, and at most 0.11 eV), and the change in the work of separation by 0.07 eV on average (8% of the mean size, and at most 0.18 eV). Harder searches on other potentials found a form over 0.05 eV lower, in the bulk or at the interface, in none of 20 random cases, and on the faces in 4 of 20. None of those tests had a compound wire or SiO2. Too few measurements could be compared to pass or fail our segregation energies at interfaces. Against the only one, a loosely measured enthalpy at Al's interface with Al₂O₃, r²SCAN bound the guest too weakly, by 57% of the measured size."}, {"for": ["coincidence interface of Al3Sc(111) with hcp Co(0001)"], "about": "A guest is kept to its named sort of site, in the bulk too, though it may prefer another. In our tests on 6 cases at interfaces, twice the area moved the lowest segregation energy by 0.04 eV on average (8% of the mean size, and at most 0.11 eV), and the change in the work of separation by 0.07 eV on average (8% of the mean size, and at most 0.18 eV). Harder searches on other potentials found a form over 0.05 eV lower, in the bulk or at the interface, in none of 20 random cases, and on the faces in 4 of 20. None of those tests had a compound wire or SiO2. Too few measurements could be compared to pass or fail our segregation energies at interfaces. Against the only one, a loosely measured enthalpy at Al's interface with Al₂O₃, r²SCAN bound the guest too weakly, by 57% of the measured size."}], "members": [{"member": "coincidence interface of Al3Sc(111) with two sheets of graphene", "r²SCAN+rVV10": -0.55, "rev-vdW-DF2": -0.48, "RPBE+D4": -0.46}, {"member": "coincidence interface of Al3Sc(111) with Si-terminated 3C-SiC(111)", "r²SCAN": -0.43, "PBEsol": -0.35, "RPBE": -0.37}, {"member": "coincidence interface of Al3Sc(111) with Ti(0001)", "note": "Some forms at the interface were set aside, since their host stayed below the clean cell's energy without the guest. So that cell isn't its own lowest form. A form at the interface that relaxed about 0.5 eV lower isn't counted, since in it the host took a lower form of its own, whose gain isn't in that figure.", "r²SCAN": -0.49, "PBEsol": -0.43, "RPBE": -0.44}, {"member": "coincidence interface of Al3Sc(111) with hcp Co(0001)"}, {"member": "coincidence interface of Al3Sc(111) with Ru(0001)", "r²SCAN": -0.42, "PBEsol": -0.34, "RPBE": -0.39}, {"member": "coincidence interface of Al3Sc(111) with Ti-terminated TiN(111)", "r²SCAN": -0.37, "PBEsol": -0.35, "RPBE": -0.34}, {"member": "coincidence interface of Al3Sc(111) with Ta-terminated WC-type TaN(0001)", "r²SCAN": -0.33, "RPBE": -0.28}, {"member": "coincidence interface of Al3Sc(111) with N-terminated TiN(111)", "r²SCAN": -0.18, "PBEsol": -0.15, "RPBE": -0.16}, {"member": "coincidence interface of Al3Sc(111) with N-terminated WC-type TaN(0001)", "r²SCAN": -0.12, "PBEsol": -0.1, "RPBE": -0.11}, {"member": "coincidence interface of Al3Sc(111) with O-terminated α-quartz SiO2(0001)", "r²SCAN": -0.68, "PBEsol": -0.39, "RPBE": -0.61}]}, {"quantity": "change in the ideal work of separation, in eV for each guest, when the interface is parted into two free faces, with the guest on the face of the wire", "methods_and_checks": [{"for": ["coincidence interface of Al3Sc(111) with two sheets of graphene"], "about": "r²SCAN+rVV10 relaxations, from a learned potential's search, with the other methods as single points on those structures, scaled to their own lattices. They're at 0 K, with one guest in a small periodic cell. A guest is kept to its named sort of site, in the bulk too, though it may prefer another. In our tests on 6 cases at interfaces, twice the area moved the lowest segregation energy by 0.04 eV on average (8% of the mean size, and at most 0.11 eV), and the change in the work of separation by 0.07 eV on average (8% of the mean size, and at most 0.18 eV). Harder searches on other potentials found a form over 0.05 eV lower, in the bulk or at the interface, in none of 20 random cases, and on the faces in 4 of 20. None of those tests had a compound wire or SiO2. This sort missed its lab check, of the sign of a guest's effect on adhesion. With the guest in the lowest form that counted on either face, r²SCAN (in some cases r²SCAN+rVV10) had the right sign in 12 of 13 cases where it lowers a measured adhesion, and in 6 of 11 where it raises one (3 of 11 before we found values on oxides' faces unsound, and stopped counting them). With the guest kept on the wire's face those were 9 of 13 and 9 of 11. Most of the measurements are loose, and a bare face can be far more reactive than a real one."}, {"for": ["coincidence interface of Al3Sc(111) with Si-terminated 3C-SiC(111)", "coincidence interface of Al3Sc(111) with Ti(0001)", "coincidence interface of Al3Sc(111) with Ru(0001)", "coincidence interface of Al3Sc(111) with Ti-terminated TiN(111)", "coincidence interface of Al3Sc(111) with Ta-terminated WC-type TaN(0001)", "coincidence interface of Al3Sc(111) with N-terminated TiN(111)", "coincidence interface of Al3Sc(111) with N-terminated WC-type TaN(0001)", "coincidence interface of Al3Sc(111) with O-terminated α-quartz SiO2(0001)"], "about": "r²SCAN relaxations, from a learned potential's search, with the other methods as single points on those structures, scaled to their own lattices. They're at 0 K, with one guest in a small periodic cell. A guest is kept to its named sort of site, in the bulk too, though it may prefer another. In our tests on 6 cases at interfaces, twice the area moved the lowest segregation energy by 0.04 eV on average (8% of the mean size, and at most 0.11 eV), and the change in the work of separation by 0.07 eV on average (8% of the mean size, and at most 0.18 eV). Harder searches on other potentials found a form over 0.05 eV lower, in the bulk or at the interface, in none of 20 random cases, and on the faces in 4 of 20. None of those tests had a compound wire or SiO2. This sort missed its lab check, of the sign of a guest's effect on adhesion. With the guest in the lowest form that counted on either face, r²SCAN (in some cases r²SCAN+rVV10) had the right sign in 12 of 13 cases where it lowers a measured adhesion, and in 6 of 11 where it raises one (3 of 11 before we found values on oxides' faces unsound, and stopped counting them). With the guest kept on the wire's face those were 9 of 13 and 9 of 11. Most of the measurements are loose, and a bare face can be far more reactive than a real one."}, {"for": ["coincidence interface of Al3Sc(111) with hcp Co(0001)"], "about": "A guest is kept to its named sort of site, in the bulk too, though it may prefer another. In our tests on 6 cases at interfaces, twice the area moved the lowest segregation energy by 0.04 eV on average (8% of the mean size, and at most 0.11 eV), and the change in the work of separation by 0.07 eV on average (8% of the mean size, and at most 0.18 eV). Harder searches on other potentials found a form over 0.05 eV lower, in the bulk or at the interface, in none of 20 random cases, and on the faces in 4 of 20. None of those tests had a compound wire or SiO2. This sort missed its lab check, of the sign of a guest's effect on adhesion. With the guest in the lowest form that counted on either face, r²SCAN (in some cases r²SCAN+rVV10) had the right sign in 12 of 13 cases where it lowers a measured adhesion, and in 6 of 11 where it raises one (3 of 11 before we found values on oxides' faces unsound, and stopped counting them). With the guest kept on the wire's face those were 9 of 13 and 9 of 11. Most of the measurements are loose, and a bare face can be far more reactive than a real one."}], "members": [{"member": "coincidence interface of Al3Sc(111) with two sheets of graphene", "r²SCAN+rVV10": 0.02, "rev-vdW-DF2": 0.01, "RPBE+D4": -0.01}, {"member": "coincidence interface of Al3Sc(111) with Si-terminated 3C-SiC(111)", "note": "In r²SCAN, PBEsol and RPBE, on the faces, the cell without the guest is magnetic, and the guest can change its moments. The clean Al3Sc parts more easily within itself, so this isn't where the joint would break, and its own atoms may also gain by staying on the other face. ", "r²SCAN": -0.13, "PBEsol": -0.14, "RPBE": -0.13}, {"member": "coincidence interface of Al3Sc(111) with Ti(0001)", "note": "Some forms at the interface were set aside, since their host stayed below the clean cell's energy without the guest. So that cell isn't its own lowest form. A form at the interface that relaxed about 0.5 eV lower isn't counted, since in it the host took a lower form of its own, whose gain isn't in that figure. In r²SCAN, PBEsol and RPBE, on the faces, the cell without the guest is magnetic, and the guest can change its moments. The clean Al3Sc parts more easily within itself, so this isn't where the joint would break, and its own atoms may also gain by staying on the other face.", "r²SCAN": -0.06, "PBEsol": -0.04, "RPBE": -0.06}, {"member": "coincidence interface of Al3Sc(111) with hcp Co(0001)"}, {"member": "coincidence interface of Al3Sc(111) with Ru(0001)", "note": "The clean Al3Sc parts more easily within itself, so this isn't where the joint would break, and its own atoms may also gain by staying on the other face.", "r²SCAN": -0.14, "PBEsol": -0.14, "RPBE": -0.12}, {"member": "coincidence interface of Al3Sc(111) with Ti-terminated TiN(111)", "note": "In r²SCAN, PBEsol and RPBE, on the faces, the cell without the guest is magnetic, and the guest can change its moments. The clean Al3Sc parts more easily within itself, so this isn't where the joint would break, and its own atoms may also gain by staying on the other face.", "r²SCAN": -0.19, "PBEsol": -0.13, "RPBE": -0.16}, {"member": "coincidence interface of Al3Sc(111) with Ta-terminated WC-type TaN(0001)", "note": "In r²SCAN, on the faces, the cell without the guest is magnetic, which may be an artefact. The clean Al3Sc parts more easily within itself, so this isn't where the joint would break, and its own atoms may also gain by staying on the other face.", "r²SCAN": -0.23, "PBEsol": -0.18, "RPBE": -0.21}, {"member": "coincidence interface of Al3Sc(111) with N-terminated TiN(111)", "note": "The clean Al3Sc parts more easily within itself, so this isn't where the joint would break, and its own atoms may also gain by staying on the other face.", "r²SCAN": -0.4, "PBEsol": -0.34, "RPBE": -0.36}, {"member": "coincidence interface of Al3Sc(111) with N-terminated WC-type TaN(0001)", "note": "The clean Al3Sc parts more easily within itself, so this isn't where the joint would break, and its own atoms may also gain by staying on the other face. So its faces are metastable, and the value of a guest that disturbs them is unsure by up to about 1.4 eV.", "r²SCAN": -0.45, "PBEsol": -0.39, "RPBE": -0.4}, {"member": "coincidence interface of Al3Sc(111) with O-terminated α-quartz SiO2(0001)", "note": "In r²SCAN, PBEsol and RPBE, on the faces, the cell without the guest is magnetic, and the guest can change its moments. The clean Al3Sc parts more easily within itself, so this isn't where the joint would break, and its own atoms may also gain by staying on the other face. So its faces are metastable, and the value of a guest that disturbs them is unsure by up to about 3.8 eV. The bare oxygen-rich face is far more reactive than a real one, and the lowest way of pairing its oxygens wasn't searched for.", "r²SCAN": 0.1, "PBEsol": -0.11, "RPBE": 0.09}]}, {"quantity": "change in the ideal work of separation, in eV for each guest, when the interface is parted into two free faces, with the guest on the face of the other material", "methods_and_checks": [{"for": ["coincidence interface of Al3Sc(111) with Si-terminated 3C-SiC(111)", "coincidence interface of Al3Sc(111) with Ti(0001)", "coincidence interface of Al3Sc(111) with Ru(0001)", "coincidence interface of Al3Sc(111) with Ti-terminated TiN(111)", "coincidence interface of Al3Sc(111) with Ta-terminated WC-type TaN(0001)"], "about": "r²SCAN relaxations, from a learned potential's search, with the other methods as single points on those structures, scaled to their own lattices. They're at 0 K, with one guest in a small periodic cell. A guest is kept to its named sort of site, in the bulk too, though it may prefer another. In our tests on 6 cases at interfaces, twice the area moved the lowest segregation energy by 0.04 eV on average (8% of the mean size, and at most 0.11 eV), and the change in the work of separation by 0.07 eV on average (8% of the mean size, and at most 0.18 eV). Harder searches on other potentials found a form over 0.05 eV lower, in the bulk or at the interface, in none of 20 random cases, and on the faces in 4 of 20. None of those tests had a compound wire or SiO2. This sort missed its lab check, of the sign of a guest's effect on adhesion. With the guest in the lowest form that counted on either face, r²SCAN (in some cases r²SCAN+rVV10) had the right sign in 12 of 13 cases where it lowers a measured adhesion, and in 6 of 11 where it raises one (3 of 11 before we found values on oxides' faces unsound, and stopped counting them). With the guest kept on the wire's face those were 9 of 13 and 9 of 11. Most of the measurements are loose, and a bare face can be far more reactive than a real one."}, {"for": ["coincidence interface of Al3Sc(111) with hcp Co(0001)"], "about": "A guest is kept to its named sort of site, in the bulk too, though it may prefer another. In our tests on 6 cases at interfaces, twice the area moved the lowest segregation energy by 0.04 eV on average (8% of the mean size, and at most 0.11 eV), and the change in the work of separation by 0.07 eV on average (8% of the mean size, and at most 0.18 eV). Harder searches on other potentials found a form over 0.05 eV lower, in the bulk or at the interface, in none of 20 random cases, and on the faces in 4 of 20. None of those tests had a compound wire or SiO2. This sort missed its lab check, of the sign of a guest's effect on adhesion. With the guest in the lowest form that counted on either face, r²SCAN (in some cases r²SCAN+rVV10) had the right sign in 12 of 13 cases where it lowers a measured adhesion, and in 6 of 11 where it raises one (3 of 11 before we found values on oxides' faces unsound, and stopped counting them). With the guest kept on the wire's face those were 9 of 13 and 9 of 11. Most of the measurements are loose, and a bare face can be far more reactive than a real one."}], "members": [{"member": "coincidence interface of Al3Sc(111) with Si-terminated 3C-SiC(111)", "note": "In r²SCAN, PBEsol and RPBE, on the faces, the cell without the guest is magnetic, and the guest can change its moments. The clean Al3Sc parts more easily within itself, so this isn't where the joint would break, and its own atoms may also gain by staying on the other face. ", "r²SCAN": 0.59}, {"member": "coincidence interface of Al3Sc(111) with Ti(0001)", "note": "Some forms at the interface were set aside, since their host stayed below the clean cell's energy without the guest. So that cell isn't its own lowest form. A form at the interface that relaxed about 0.5 eV lower isn't counted, since in it the host took a lower form of its own, whose gain isn't in that figure. In r²SCAN, PBEsol and RPBE, on the faces, the cell without the guest is magnetic, and the guest can change its moments. The clean Al3Sc parts more easily within itself, so this isn't where the joint would break, and its own atoms may also gain by staying on the other face.", "r²SCAN": 0.97, "PBEsol": 1.05, "RPBE": 0.86}, {"member": "coincidence interface of Al3Sc(111) with hcp Co(0001)"}, {"member": "coincidence interface of Al3Sc(111) with Ru(0001)", "note": "The clean Al3Sc parts more easily within itself, so this isn't where the joint would break, and its own atoms may also gain by staying on the other face.", "r²SCAN": 0.02, "PBEsol": 0.2, "RPBE": 0.1}, {"member": "coincidence interface of Al3Sc(111) with Ti-terminated TiN(111)", "note": "In r²SCAN, PBEsol and RPBE, on the faces, the cell without the guest is magnetic, and the guest can change its moments. The clean Al3Sc parts more easily within itself, so this isn't where the joint would break, and its own atoms may also gain by staying on the other face.", "r²SCAN": 0.78, "PBEsol": 0.94, "RPBE": 0.67}, {"member": "coincidence interface of Al3Sc(111) with Ta-terminated WC-type TaN(0001)", "note": "In r²SCAN, on the faces, the cell without the guest is magnetic, which may be an artefact. The clean Al3Sc parts more easily within itself, so this isn't where the joint would break, and its own atoms may also gain by staying on the other face.", "r²SCAN": 0.34, "PBEsol": 0.72}]}]}